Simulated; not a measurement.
{"property": "core-level binding energies and their shifts (XPS)", "surface": "bare α-Al₂O₃(0001)", "species": "AlMe3 (trimethylaluminium), after a reaction on the surface. It is split into CH3Al (bonded to the surface's O) and 2 × CH3 (bonded to the surface's Al). Within the adsorbate 2 Al–C bonds opened. Within the slab 2 Al–O bonds formed.", "structure_from": "r²SCAN+rVV10 in our DFT code relaxed it, after a search with a learned potential. That search was for the whole adsorbate and met this product on the way, so other products may lie lower, and the barrier to it wasn't calculated. In that functional it lies at -4.42 eV from the clean slab and the free adsorbate.", "series": ["Core levels of the products of the adsorption of the methylaluminium chlorides on bare α-Al₂O₃(0001), changing the number of Cl", "Core levels of the products of the adsorption of compounds of Al on bare α-Al₂O₃(0001), changing the ligands", "Core levels of the products of the adsorption of the compounds MMe3 on bare α-Al₂O₃(0001), changing the central atom M", "Core levels of the products of the adsorption of AlMe3 on bare oxides, changing the oxide", "Core levels of the products of the adsorption of AlMe3 on bare Al₂O₃, changing its form and face", "Core levels of the products of the adsorption of AlMe3 on α-Al₂O₃(0001), changing how the surface is ended"], "slab": "The slab was cut from the bulk crystal, with 4 Al–O₃–Al layers, of which the lowest is held. Its back is bare and relaxed. Here its cell has 57 Al, 84 O, 3 C and 9 H in all, on 1.37 nm², which makes 0.73 of the added species per nm².", "definition": "A binding energy is the energy that takes one electron out of that atom's core shell, with the other electrons relaxed and the nuclei held, as in the main line of an X-ray photoelectron spectrum (XPS). It counts from the clean face's vacuum level, with the substrate's own lines held where they are on the clean face, as spectra are aligned in practice. A measured spectrum counts from the sample's Fermi level, and so lies several eV lower, so it's the distances between the lines here, the substrate's included, that compare with one. A shift is this line less the other, so that a positive one is a higher binding energy. Its initial-state part is the change in the depth of the shell's Kohn–Sham level without a hole, and its final-state part is the rest, which is negative where the hole is better screened. Satellites, multiplets and vibrations are left out.", "method": "Plane-wave PAW DFT in VASP 6.6.1, in r²SCAN, HSE06 and PBEsol, all on that one structure, with a cutoff of 450 eV, real-space projectors, Gaussian smearing of 0.05 eV, the Γ point, and the Coulomb kernel cut off across the vacuum. The PAW files are Al_GW, O, C and H. Each energy is the difference of two self-consistent total energies, with and without the hole (ΔSCF). The hole is spherical and has no spin, and the rest of the core is frozen. The runs have no spin. The electron leaves the slab. Our own classical correction turns the thin slab, with a hole in every cell, into a thick solid with one hole. It treats the hole as a charge in a layered dielectric (after Komsa and Pasquarello, Phys. Rev. Lett. 110, 095505, 2013), whose permittivity is the slab's own answer to a field in r²SCAN. With a hole the bands' fillings are held, with few or no empty bands, so VASP's warnings of too few bands and of their order are expected. The energy is minimised until a step gains under 3 meV, or for at most 16 steps (twice, if those still gain over 30), in PBEsol from the ground state's orbitals, and then in each other functional from the last one's. That aims at the state which grows out of the ground state, though where the hole pulls an empty level down, electrons can drift into it. Charges are Bader's, from critic2, and count the hole's own. They're only a rough guide to a shift, since a hole makes its atom's basin swell, and the border between two atoms of one element moves easily. So a species' gain of Bader electrons overstates what the hole draws from the slab, most of all where its atom is bonded to the surface. A bond here is a distance within about 0.4 Å of the sum of two covalent radii. For H that is 0.3 Å, so a line's fragment may be named without an H that bridges to the surface.", "scale": "The calculation gives only differences, so each functional is made to match one measured line of each element, which no shift depends on: Al 2p3/2 at 72.7 eV from the Fermi level in aluminium (as given by Preobrajenski et al., 2021), with HSE06 made to match r²SCAN on AlCl3 gas instead; C 1s at 290.84 eV in CH4 gas (as given by Wang and Chong, 2025); O 1s at 539.9 eV in H2O gas (as given by Ozaki et al., 2016). ", "known_errors": "Our lab check was on OH, water and small molecules on oxides, half of them on TiO₂. r²SCAN missed 14 measured shifts between two lines of one element in one sample by 0.30 eV on average, or 11% of their mean size (HSE06 by 0.31 eV and PBEsol by 0.29 eV), and by 1.1 at most, and had the right sign in 14 of the 14 of 0.2 eV or more. It missed 4 distances between lines of unlike elements by 0.34 eV on average, or 0.16% (HSE06 by 0.26 eV and PBEsol by 0.53 eV), and by 0.5 at most. That met our own marks. It had no case like this one, with such a species on this sort of substrate, so these values' errors may be larger. The scale of Al is set in a metallic crystal, and carries over to other materials less well. On such scales r²SCAN's binding energies of gases were off from measurements by -0.1 to +0.1 eV for Sn, -1.2 to -0.3 eV for Ti, -1.1 to -0.3 eV for Cr, +0.3 to +0.4 eV for Fe and +0.2 to +0.9 eV for Co (at most 0.3%), and no other element was tested. A distance between such a line and another element's has that error too, and shifts between like compounds should be surer. On the molecules by which we chose the PAW files, r²SCAN's shifts differed on average from those of all-electron PySCF, whose whole core relaxes, by 0.15 eV for Al (6%; 6 molecules; 0.09 eV in the final-state part alone), 0.05 eV for C (1%; 10 molecules; 0.03 eV in the final-state part alone) and 0.03 eV for O (2%; 8 molecules; 0.05 eV in the final-state part alone). In tests on a few insulators and semiconductors, a line moved by 0.03 eV on average and 0.16 at most with the holes twice as far apart, at the same coverage (21 holes, in PBEsol); by 0.03 eV on average and 0.10 at most with a thicker slab (9 holes, in PBEsol); by 0.01 eV on average and 0.08 at most with a finer k-mesh (15 holes, in PBEsol); by 0.03 eV on average and 0.13 at most with a cutoff of 600 eV and exact projectors (9 holes, in r²SCAN). Between our thin slabs of one compound, the distance of the substrate's own lines from each other varies by up to about 0.4 eV (0.7 in SrTiO₃). No shift of a surface species from a free molecule was checked against measurements, and such a one also has the error of the face's vacuum level. The lines are for this coverage, and include the field of the species in the other cells. In three PBEsol tests outside metals, a quarter of the coverage moved a line by 0.14 to 0.37 eV, or 14 to 27% of the species' change to the vacuum level. A line also depends on its structure: bonds 0.02 Å shorter moved one molecule's Hf 4f by 0.22 eV.", "substrate": {"about": "Its own lines are of a hole on one atom near the clean slab's middle, which is only 3 Å under its outermost atoms, moved by their initial-state shifts to the mean of that element's atoms there.", "binding_energy_eV": {"Al 2p3/2": {"r²SCAN": 78.69, "HSE06": 78.57, "PBEsol": 78.47}, "O 1s": {"r²SCAN": 535.34, "HSE06": 535.24, "PBEsol": 535.46}}, "electronic_permittivity_in_the_slab's_middle_in_r²SCAN": 3.2, "change_of_the_vacuum_level_from_the_clean_face's_in_r²SCAN_eV": 0.75}, "lines": [{"line": "Al 2p3/2", "atom": "Al1", "which_is": "Al in CH3Al, bonded to C, and to 3 O of the surface", "atoms_like_it_with_itself": 1, "bond_lengths_ang": {"C": [1.92], "surface O": [1.81, 1.81, 1.85]}, "height_over_the_clean_face's_outermost_heavy_atom_ang": 1.0, "binding_energy_eV": {"r²SCAN": 78.87, "HSE06": 78.8, "PBEsol": 78.74}, "shifts": [{"from": "the substrate's own line", "eV": {"r²SCAN": 0.17, "HSE06": 0.23, "PBEsol": 0.27}, "initial-state_part_in_r²SCAN_eV": -0.06, "final-state_part_in_r²SCAN_eV": 0.23}, {"from": "free AlMe3's Al bonded to 3 C", "eV": {"r²SCAN": -0.47, "HSE06": -0.5, "PBEsol": -0.58}, "initial-state_part_in_r²SCAN_eV": 0.56, "final-state_part_in_r²SCAN_eV": -1.03}], "in_r²SCAN": {"bader_charge_without_and_with_the_hole_e": [2.39, 2.65], "species'_gain_of_bader_electrons_with_the_hole": 0.31, "correction_for_the_hole's_images_already_included_eV": 2.36}}, {"line": "C 1s", "atom": "C2", "which_is": "C in CH3, bonded to 3 H, and to Al of the surface", "atoms_like_it_with_itself": 2, "bond_lengths_ang": {"H": [1.09, 1.09, 1.1], "surface Al": [1.95]}, "height_over_the_clean_face's_outermost_heavy_atom_ang": 2.5, "binding_energy_eV": {"r²SCAN": 287.63, "HSE06": 287.65, "PBEsol": 287.79}, "shifts": [{"from": "free AlMe3's C bonded to 3 H and Al", "eV": {"r²SCAN": -1.83, "HSE06": -1.83, "PBEsol": -1.76}, "initial-state_part_in_r²SCAN_eV": -0.96, "final-state_part_in_r²SCAN_eV": -0.87}], "in_r²SCAN": {"bader_charge_without_and_with_the_hole_e": [-0.71, -1.35], "species'_gain_of_bader_electrons_with_the_hole": 0.16, "range_of_the_like_atoms'_initial-state_shifts_from_this_one_eV": [0.0, 0.07], "correction_for_the_hole's_images_already_included_eV": 2.54}}, {"line": "C 1s", "atom": "C3", "which_is": "C in CH3Al, bonded to 3 H and Al", "atoms_like_it_with_itself": 1, "bond_lengths_ang": {"H": [1.09, 1.09, 1.09], "Al": [1.92]}, "height_over_the_clean_face's_outermost_heavy_atom_ang": 2.8, "binding_energy_eV": {"r²SCAN": 288.14, "HSE06": 288.17, "PBEsol": 288.28}, "shifts": [{"from": "free AlMe3's C bonded to 3 H and Al", "eV": {"r²SCAN": -1.31, "HSE06": -1.31, "PBEsol": -1.26}, "initial-state_part_in_r²SCAN_eV": -0.4, "final-state_part_in_r²SCAN_eV": -0.91}], "in_r²SCAN": {"bader_charge_without_and_with_the_hole_e": [-0.77, -1.39], "species'_gain_of_bader_electrons_with_the_hole": 0.12, "correction_for_the_hole's_images_already_included_eV": 2.58}}, {"line": "O 1s", "atom": "O4", "which_is": "surface O bonded to 3 Al, and to Al of the species", "atoms_like_it_with_itself": 3, "bond_lengths_ang": {"Al": [1.89, 1.9, 2.08], "species Al": [1.85]}, "height_over_the_clean_face's_outermost_heavy_atom_ang": 0.0, "binding_energy_eV": {"r²SCAN": 536.1, "HSE06": 536.01, "PBEsol": 536.18}, "shifts": [{"from": "the substrate's own line", "eV": {"r²SCAN": 0.76, "HSE06": 0.77, "PBEsol": 0.72}, "initial-state_part_in_r²SCAN_eV": 0.65, "final-state_part_in_r²SCAN_eV": 0.11}], "in_r²SCAN": {"bader_charge_without_and_with_the_hole_e": [-1.7, -0.98], "range_of_the_like_atoms'_initial-state_shifts_from_this_one_eV": [-0.11, 0.13], "correction_for_the_hole's_images_already_included_eV": 2.26}}, {"line": "Al 2p3/2", "atom": "Al5", "which_is": "surface Al bonded to 3 O, and to C of the species", "atoms_like_it_with_itself": 2, "bond_lengths_ang": {"O": [1.73, 1.75, 1.88], "species C": [1.95]}, "height_over_the_clean_face's_outermost_heavy_atom_ang": 0.6, "binding_energy_eV": {"r²SCAN": 77.57, "HSE06": 77.49, "PBEsol": 77.51}, "shifts": [{"from": "the substrate's own line", "eV": {"r²SCAN": -1.13, "HSE06": -1.09, "PBEsol": -0.96}, "initial-state_part_in_r²SCAN_eV": -1.41, "final-state_part_in_r²SCAN_eV": 0.28}], "in_r²SCAN": {"bader_charge_without_and_with_the_hole_e": [2.43, 2.79], "correction_for_the_hole's_images_already_included_eV": 2.31}}, {"line": "O 1s", "atom": "O6", "which_is": "surface O bonded to 5 Al", "atoms_like_it_with_itself": 2, "bond_lengths_ang": {"Al": [1.86, 1.96, 2.04, 2.1, 2.11]}, "height_over_the_clean_face's_outermost_heavy_atom_ang": -2.2, "binding_energy_eV": {"r²SCAN": 535.73, "HSE06": 535.63, "PBEsol": 535.84}, "shifts": [{"from": "the substrate's own line", "eV": {"r²SCAN": 0.39, "HSE06": 0.39, "PBEsol": 0.38}, "initial-state_part_in_r²SCAN_eV": 0.43, "final-state_part_in_r²SCAN_eV": -0.04}], "in_r²SCAN": {"bader_charge_without_and_with_the_hole_e": [-1.7, -0.99], "range_of_the_like_atoms'_initial-state_shifts_from_this_one_eV": [0.0, 0.12], "correction_for_the_hole's_images_already_included_eV": 2.09}}, {"line": "Al 2p3/2", "atom": "Al7", "which_is": "surface Al bonded to 5 O", "atoms_like_it_with_itself": 1, "bond_lengths_ang": {"O": [1.72, 1.73, 1.79, 2.11, 2.11]}, "height_over_the_clean_face's_outermost_heavy_atom_ang": -0.7, "binding_energy_eV": {"r²SCAN": 78.69, "HSE06": 78.6, "PBEsol": 78.5}, "shifts": [{"from": "the substrate's own line", "eV": {"r²SCAN": 0.0, "HSE06": 0.03, "PBEsol": 0.03}, "initial-state_part_in_r²SCAN_eV": -0.19, "final-state_part_in_r²SCAN_eV": 0.19}], "in_r²SCAN": {"bader_charge_without_and_with_the_hole_e": [2.48, 2.92], "correction_for_the_hole's_images_already_included_eV": 2.16}}], "agreement_of_the_functionals": {"shifts_whose_sign_they_agree_on": 7, "shifts_whose_sign_they_disagree_on": 0, "other_shifts_within_0.1_eV_of_zero_in_one_or_more": 1, "their_mean_span": "0.07 eV, or 10% of the shifts' mean size"}, "clean_face's_top_atoms'_binding_energies_in_r²SCAN_eV": ["Al bonded to 3 O, 0.0 Å deep: 79.04", "O bonded to 3 Al, 0.1 Å deep: 535.48", "Al bonded to 6 O, 1.0 Å deep: 78.19", "Al bonded to 6 O, 1.3 Å deep: 78.65"], "structure": {"about": "In Å, with z along the outward normal. The atoms with lines are numbered, and the rest of the species and the slab's nearest atoms follow.", "cell_ang": [[12.576, 0.0, 0.0], [-6.288, 10.891, 0.0], [0.0, 0.0, 21.0]], "atoms": ["Al1 0.00 0.00 0.00", "C2 -1.06 -2.82 1.52", "C3 0.60 0.09 1.83", "O4 -1.18 -1.00 -1.02", "Al5 -2.03 2.10 -0.45", "O6 3.78 1.41 -3.22", "Al7 2.66 0.47 -1.69", "H 1.40 -0.64 1.98", "H -0.17 -0.09 2.58", "H 1.02 1.08 2.00", "H -1.80 -2.15 1.96", "H -0.11 -2.62 2.02", "H -1.35 -3.84 1.81", "C -2.09 2.02 1.50", "H -2.22 1.02 1.92", "H -1.24 2.48 2.01", "H -2.98 2.58 1.78", "O 4.18 -0.14 -1.16", "O -2.19 3.65 -1.21", "O 2.27 2.08 -1.20", "O -3.14 0.98 -1.22", "O 1.26 -0.53 -1.19", "O -0.40 1.40 -1.07", "Al 2.58 0.46 -4.30", "Al -1.03 -2.79 -0.43", "Al -2.76 -0.57 -1.98", "Al 3.45 3.08 -2.26", "Al 5.33 0.97 -1.96", "Al -0.14 -0.10 -2.58", "Al 5.31 0.96 -4.58", "O 2.77 -1.04 -3.18", "O 1.10 1.05 -3.29", "O 4.88 2.51 -1.16", "O 5.57 -0.47 -3.30", "O 6.37 1.94 -3.29", "O 3.98 -0.02 -5.49", "O -1.69 0.38 -3.34", "O 2.28 1.91 -5.50", "Al 4.42 -1.62 -2.24", "O 0.49 -3.22 -1.20", "O -3.88 -1.67 -1.12"]}, "run_times": ["the ground state of a slab in VASP, in PBEsol and then r²SCAN and then HSE06, with its answer to a field (153 atoms): 1,778 s on 16 vCPUs (AMD EPYC).", "a core hole of a slab in VASP, in PBEsol and then r²SCAN and then HSE06, 7 runs (153 atoms): 734 to 1,238 s each on 16 vCPUs (AMD EPYC, Intel Xeon)."]}